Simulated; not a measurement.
{"molecule": "Ru(OH)2", "what": "How dihydroxoruthenium ionises, takes up an electron and breaks into ions, in the gas", "formula": "H2O2Ru", "ligands": {"OH": "hydroxo"}, "about": "Each species is calculated as one molecule in vacuum, in its lowest form found. Molecules are chosen to fill series, and some have never been made.", "series": ["The ions of M(OH)2, in the gas", "The ions of Ru(OH)X, in the gas", "The ions of RuX2, in the gas", "The ions of RuOₙ(OH)2, in the gas", "The ions of RuF₂₋ₙ(OH)ₙ, in the gas", "The ions of RuCl₂₋ₙ(OH)ₙ, in the gas", "The ions of Ru(OH)ₙ, in the gas", "Ions by the loss of OH from M(OH)2, in the gas", "Ions by the loss of OH from Ru(OH)X, in the gas", "Ions by the loss of X from Ru(OH)X, in the gas", "Ions by the loss of X from RuX2, in the gas", "Ions by the loss of OH from RuOₙ(OH)2, in the gas", "Ions by the loss of OH from Ru(OH)ₙ, in the gas"], "method": {"program": "PySCF 2.15.1, with density fitting. Our own code converges most of its orbitals, by direct minimisation, moves the atoms, and does some of its sums in a faster order.", "structures": "Relaxed in ωB97X-D3(BJ) and def2-TZVP (def2-SVP on C and H past 12 atoms), with core potentials beyond Kr, and with diffuse s and p functions for an anion. Differences of its forces gave the harmonic vibrations. Hirshfeld's charges and spins rest on spherical, spin-restricted Hartree–Fock atoms in their ground configurations, with fractional fillings.", "search": "A neutral's shapes, conformers and spins were searched with the learned potential OrbMol-v2, and then with DFT. Each ion was relaxed in its likely spins, first in def2-SVP, from the neutral's structure, from forms that the potential proposed and, with up to 8 atoms, from stretched and bent ones. It's the lowest form that any start reached, even if its bonds changed. Other isomers weren't searched for, and may lie lower.", "energies": "Differences of single points on those structures, with all electrons and scalar relativity (X2C), in x2c-TZVPPall with diffuse s, p and d functions (on H, x2c-TZVPall with a diffuse s). Each electronic state is the lowest found in ωB97X-D3(BJ), and the other methods start from it. Open shells are unrestricted, and so is a singlet where that was found to lower it. The main method is ωB97M-V, whose VV10 term is added after convergence, and B2GP-PLYP is a double hybrid. Each species has the spin that is lowest in ωB97M-V, unless all three other functionals put another lower. PBE0, and r²SCAN more so, tend to spread a hole or an extra electron too widely, which makes such ions too stable. An anion counts only if it holds its electron, in ωB97M-V and at its own structure, since the energy of one that doesn't depends on the basis.", "CCSD(T)": "On BHandHLYP's determinant of the same state, in x2c-QZVPPall with diffuse s to f functions (on H, x2c-TZVPPall with diffuse s and p). The empty orbitals are cut to the natural ones with fillings over about 10⁻⁴, and MP2 adds the rest. The valence is correlated, with the outer core of groups 1 to 12 and the filled d shell of groups 13 and 14. It isn't extrapolated to a complete basis.", "shared_terms": "Every method's value includes the same spin–orbit shift, from two-component X2C with Boettger's screening, in a split-valence basis, with 30% exact and 70% non-collinear Slater exchange, whose spin part is scaled where a transition metal's spin would otherwise change. In tests that scaling itself lowered a state by up to 0.14 eV (2% of an ionisation energy), and which states had it isn't recorded. The shift can also miss much of a degenerate level's lowering, which matters most in small radicals of heavy metals. Adiabatic values and thresholds are for 0 K, with the same unscaled zero-point energies. Vertical ones have none. An affinity is positive where the anion lies below the neutral.", "neutrals_whose_search_was_refined_in_PBE0-D3(BJ)_in_dft": ["OH"]}, "checks_against_measurements": ["On 24 measured vertical ionisation energies of transition metals' compounds (d⁰ and d¹⁰ halides and oxides, metallocenes and two carbonyls), ωB97M-V is off by a mean of 0.22 eV (2.3%), which passes the limit of 5% that was set beforehand, as do its trends. It had no case like this one, so this counts as unchecked.", "On 23 measured adiabatic ionisation energies of transition metals' compounds (small oxides, carbonyls, Cp compounds and three monofluorides), ωB97M-V is off by a mean of 0.22 eV (2.9%), which passes the limit of 5% that was set beforehand, as do its trends. It had no case like this one, so this counts as unchecked.", "On 36 measured adiabatic electron affinities of transition metals' compounds (mostly oxides and carbonyls, with only two halides), ωB97M-V is off by a mean of 0.20 eV (9.8%), which passes the limit of 12% that was set beforehand, as do its trends. It had no case like this one, so this counts as unchecked.", "On 14 measured vertical detachment energies (two thirds of them of metal halides' closed-shell anions), ωB97M-V is off by a mean of 0.13 eV (2.7%), but that is too few to judge. It gave no value for 1 more. Its mean signed error is -2.0%, and its largest is 0.22 eV. Its differences between related molecules are 17% off, and 5 of the 5 that are clearly not zero have the right sign. The other methods' mean errors are PBE0-D3(BJ) 11.1% on 14, r²SCAN-D4 15.0% on 14, B2GP-PLYP-D3(BJ) 5.4% on 14, CCSD(T) 1.2% on 14.", "On 16 measured thresholds of dissociative ionisation (of halomethanes, three hydrides and three carbonyls), ωB97M-V is off by a mean of 0.25 eV (2.1%), which passes the limit of 3% that was set beforehand, as do its trends. It had no case like this one, so this counts as unchecked.", "Vertical affinities and the other thresholds have no check of their own."], "check_of_the_search": "120 of these molecules, of up to 25 atoms, were drawn at random and calculated again from other starts, with twice the search. Of 63 main-group ones, 59 kept their ionisation energies and adiabatic affinity within 0.05 eV (about 0.5% of an ionisation energy), and in 1 a value changed by over 0.2 eV or only one search found the ion. Of 57 with a transition metal, 54 kept their ionisation energies and adiabatic affinity within 0.05 eV (about 0.5% of an ionisation energy), and in none a value changed by over 0.2 eV or only one search found the ion.", "check_in_a_second_code": "Psi4 1.11 repeated ωB97M-V's single points for 56 small molecules drawn at random, from its own first guess and with no search for the electronic state. Of 99 adiabatic ionisation energies and affinities, 88 agree within 0.02 eV (about 0.2% of an ionisation energy, or 1% of an affinity), and 9 differ by over 0.1 eV. In 8 of those Psi4's total energies are the higher, as they would be if it stopped in a higher state. The median difference is 0.3 meV. ", "doubts": ["Some of these results are doubtful; see the notes after them."], "ionisation": {"vertical_ionisation_energy": {"eV": {"ωB97M-V": 9.08, "PBE0-D3(BJ)": 9.05, "r²SCAN-D4": 8.82, "B2GP-PLYP-D3(BJ)": 9.11, "CCSD(T)": 9.18}, "agreement": "They agree on its sign, and span 0.36 eV (4% of ωB97M-V's).", "of_which_eV": {"spin–orbit": -0.12}}, "adiabatic_ionisation_energy": {"eV": {"ωB97M-V": 8.68, "PBE0-D3(BJ)": 8.61, "r²SCAN-D4": 8.43, "B2GP-PLYP-D3(BJ)": 8.63, "CCSD(T)": 8.74}, "agreement": "They agree on its sign, and span 0.31 eV (4% of ωB97M-V's).", "of_which_eV": {"zero-point": 0.04, "spin–orbit": -0.01}}, "the_ion's_relaxation_from_the_neutral's_structure_in_ωB97M-V_eV": -0.56, "the_orbital_that_is_emptied_in_ωB97M-V": {"percent_on": {"Ru 4d": 46, "Ru 5s": 28, "O 2p": 22}, "rms_radius_Å": 1.5, "without_that_electron_it_is_a": "quartet"}}, "attachment": {"vertical_electron_affinity": {"eV": {"ωB97M-V": 1.39, "PBE0-D3(BJ)": 1.24, "r²SCAN-D4": 1.3, "B2GP-PLYP-D3(BJ)": 1.42, "CCSD(T)": 1.47}, "agreement": "They agree on its sign, and span 0.23 eV (17% of ωB97M-V's).", "of_which_eV": {"spin–orbit": 0.0}}, "adiabatic_electron_affinity": {"eV": {"ωB97M-V": 1.57, "PBE0-D3(BJ)": 1.39, "r²SCAN-D4": 1.46, "B2GP-PLYP-D3(BJ)": 1.58, "CCSD(T)": 1.64}, "agreement": "They agree on its sign, and span 0.25 eV (16% of ωB97M-V's).", "of_which_eV": {"zero-point": 0.02, "spin–orbit": 0.0}}, "anion's_vertical_detachment_energy": {"eV": {"ωB97M-V": 1.69, "PBE0-D3(BJ)": 1.51, "r²SCAN-D4": 1.56, "B2GP-PLYP-D3(BJ)": 1.7, "CCSD(T)": 1.73}, "agreement": "They agree on its sign, and span 0.22 eV (13% of ωB97M-V's).", "of_which_eV": {"spin–orbit": 0.01}}, "the_ion's_relaxation_from_the_neutral's_structure_in_ωB97M-V_eV": -0.16, "the_extra_electron's_orbital_in_the_relaxed_anion_in_ωB97M-V": {"percent_on": {"Ru 5s": 55, "Ru 4d": 40, "O 2p": 4}, "rms_radius_Å": 1.8, "without_that_electron_it_is_a": "quintet"}}, "breaking": {"a_threshold_is": "The least energy that an electron has to bring, for two parts at rest in their lowest forms. An ion can appear later than that, since no barrier or rate of breaking is calculated, and attachment happens only at the molecule's resonances, which aren't calculated either. A negative threshold means that the step gives out energy. To break a bond into neutrals or an ion pair, an electron usually has to excite the molecule first, which can take several eV more than the energy given. Only the breaks that are listed were calculated, and another, such as one within a ligand or the loss of H2 or HX, may need less.", "breaks": [{"parts": [{"species": "Ru(OH)", "name": "hydroxoruthenium", "spins": {"Ru(OH)": "quartet", "Ru(OH)⁺": "quintet", "Ru(OH)⁻": "quintet"}, "in_ωB97M-V_eV": {"adiabatic ionisation energy": 7.68, "adiabatic electron affinity": 0.84}}, {"species": "OH", "name": "hydroxyl radical", "spins": {"OH": "doublet", "OH⁺": "triplet", "OH⁻": "singlet"}, "in_ωB97M-V_eV": {"adiabatic ionisation energy": 12.98, "adiabatic electron affinity": 1.7}}], "thresholds": [{"bond dissociation energy at 0 K": "Ru(OH)2 → Ru(OH) + OH", "eV": {"ωB97M-V": 3.87, "PBE0-D3(BJ)": 3.94, "r²SCAN-D4": 4.08, "B2GP-PLYP-D3(BJ)": 4.0, "CCSD(T)": 4.14}, "agreement": "They agree on its sign, and span 0.27 eV (7% of ωB97M-V's).", "of_which_eV": {"zero-point": -0.11, "spin–orbit": -0.12}}, {"dissociative ionisation": "e⁻ + Ru(OH)2 → Ru(OH)⁺ + OH + 2 e⁻", "eV": {"ωB97M-V": 11.56, "PBE0-D3(BJ)": 11.56, "r²SCAN-D4": 11.71, "B2GP-PLYP-D3(BJ)": 11.62, "CCSD(T)": 11.74}, "agreement": "They agree on its sign, and span 0.18 eV (2% of ωB97M-V's).", "of_which_eV": {"zero-point": -0.13, "spin–orbit": 0.0}, "dissociation_energy_of_Ru(OH)2⁺_into_these_in_ωB97M-V_eV": 2.88}, {"dissociative ionisation": "e⁻ + Ru(OH)2 → Ru(OH) + OH⁺ + 2 e⁻", "eV": {"ωB97M-V": 16.85, "PBE0-D3(BJ)": 16.9, "r²SCAN-D4": 17.08, "B2GP-PLYP-D3(BJ)": 16.93, "CCSD(T)": 17.07}, "agreement": "They agree on its sign, and span 0.23 eV (1% of ωB97M-V's).", "of_which_eV": {"zero-point": -0.15, "spin–orbit": -0.12}, "dissociation_energy_of_Ru(OH)2⁺_into_these_in_ωB97M-V_eV": 8.17}, {"dissociative attachment": "e⁻ + Ru(OH)2 → Ru(OH)⁻ + OH", "eV": {"ωB97M-V": 3.03, "PBE0-D3(BJ)": 3.05, "r²SCAN-D4": 3.03, "B2GP-PLYP-D3(BJ)": 3.01, "CCSD(T)": 2.9}, "agreement": "They agree on its sign, and span 0.15 eV (5% of ωB97M-V's).", "of_which_eV": {"zero-point": -0.13, "spin–orbit": -0.01}, "dissociation_energy_of_Ru(OH)2⁻_into_these_in_ωB97M-V_eV": 4.6}, {"dissociative attachment": "e⁻ + Ru(OH)2 → Ru(OH) + OH⁻", "eV": {"ωB97M-V": 2.17, "PBE0-D3(BJ)": 2.37, "r²SCAN-D4": 2.47, "B2GP-PLYP-D3(BJ)": 2.26, "CCSD(T)": 2.36}, "agreement": "They agree on its sign, and span 0.30 eV (14% of ωB97M-V's).", "of_which_eV": {"zero-point": -0.11, "spin–orbit": -0.12}, "dissociation_energy_of_Ru(OH)2⁻_into_these_in_ωB97M-V_eV": 3.74}, {"ion pair": "e⁻ + Ru(OH)2 → Ru(OH)⁺ + OH⁻ + e⁻", "eV": {"ωB97M-V": 9.85, "PBE0-D3(BJ)": 9.99, "r²SCAN-D4": 10.1, "B2GP-PLYP-D3(BJ)": 9.88, "CCSD(T)": 9.96}, "agreement": "They agree on its sign, and span 0.25 eV (3% of ωB97M-V's).", "of_which_eV": {"zero-point": -0.12, "spin–orbit": 0.0}}]}], "notes": ["In ωB97M-V the lowest dissociative ionisation here is e⁻ + Ru(OH)2 → Ru(OH)⁺ + OH + 2 e⁻, at 11.56 eV. It's the lowest in the other methods too.", "In ωB97M-V the lowest dissociative attachment here is e⁻ + Ru(OH)2 → Ru(OH) + OH⁻, at 2.17 eV. It's the lowest in the other methods too."]}, "structures": [{"species": "Ru(OH)2", "spin": "quintet", "⟨S²⟩_in_ωB97M-V": 6.01, "spins_relaxed": ["singlet", "triplet", "quintet"], "electronic_energies_of_other_low_spins_over_this_one_eV": {"triplet": {"ωB97M-V": 0.51, "PBE0-D3(BJ)": 0.63, "r²SCAN-D4": 0.58, "B2GP-PLYP-D3(BJ)": 0.68}}, "starts_relaxed": {"by the learned potential": 74, "by DFT": 15}, "in_ωB97X-D3(BJ)": {"parts": [{"part": "Ru", "count": 1, "Hirshfeld_charge_e": 0.56, "Hirshfeld_spin": 3.48}, {"part": "OH", "count": 2, "distances_Å": {"Ru–O": 1.905}, "Hirshfeld_charge_e": -0.28, "Hirshfeld_spin": 0.26}], "angles_degrees": {"O–Ru–O": [179]}, "zero_point_energy_eV": 0.665, "harmonic_wavenumbers_cm⁻¹": "125 131 217 521 562 642 677 3928 3930", "atoms_Å": "Ru 0.000 0.000 0.000; O -0.221 -1.825 -0.499; H -0.367 -2.179 -1.378; O 0.208 1.820 0.522; H 0.955 2.396 0.353"}}, {"species": "Ru(OH)2⁺", "spin": "quartet", "⟨S²⟩_in_ωB97M-V": 3.76, "spins_relaxed": ["doublet", "quartet", "sextet"], "electronic_energies_of_other_low_spins_over_this_one_eV": {"doublet": {"ωB97M-V": 0.07, "PBE0-D3(BJ)": 0.29, "r²SCAN-D4": 0.41, "B2GP-PLYP-D3(BJ)": 0.29}}, "starts_relaxed": {"by the learned potential": 60, "by DFT": 13}, "in_ωB97X-D3(BJ)": {"parts": [{"part": "Ru", "count": 1, "Hirshfeld_charge_e": 0.99, "Hirshfeld_spin": 2.52}, {"part": "OH", "count": 2, "distances_Å": {"Ru–O": 1.791}, "Hirshfeld_charge_e": 0.0, "Hirshfeld_spin": 0.24}], "angles_degrees": {"O–Ru–O": [129]}, "zero_point_energy_eV": 0.706, "harmonic_wavenumbers_cm⁻¹": "142 238 374 736 766 795 802 3759 3772", "atoms_Å": "Ru 0.000 0.000 0.000; O 0.291 -1.519 -0.904; H 1.109 -2.034 -0.993; O 0.981 1.499 0.031; H 1.940 1.603 0.133"}}, {"species": "Ru(OH)2⁻", "spin": "quartet", "⟨S²⟩_in_ωB97M-V": 3.78, "spins_relaxed": ["doublet", "quartet", "sextet"], "starts_relaxed": {"by the learned potential": 44, "by DFT": 11}, "in_ωB97X-D3(BJ)": {"parts": [{"part": "Ru", "count": 1, "Hirshfeld_charge_e": -0.13, "Hirshfeld_spin": 2.73}, {"part": "OH", "count": 2, "distances_Å": {"Ru–O": 1.977}, "Hirshfeld_charge_e": -0.44, "Hirshfeld_spin": 0.13}], "angles_degrees": {"O–Ru–O": [178]}, "zero_point_energy_eV": 0.647, "harmonic_wavenumbers_cm⁻¹": "134 135 182 516 558 575 587 3876 3876", "atoms_Å": "Ru 0.000 0.000 0.000; O -0.139 -1.918 -0.462; H -0.374 -2.034 -1.386; O 0.104 1.902 0.532; H 0.961 2.276 0.313"}}], "notes_on_the_results": {"doubts": ["The doublet of Ru(OH)2⁺ lies too close to its quartet to be sure of its spin.", "The triplet of Ru(OH)⁻ lies too close to its quintet to be sure of its spin."]}, "run_times": ["search over shapes, conformers and spins, with the learned potential OrbMol-v2, 2 runs (3 to 5 atoms): 13 to 29 s each on 4 vCPUs (AMD EPYC, Intel Xeon).", "ωB97X-D3(BJ) relaxations of a neutral species, with its vibrations, and its single points in four functionals and with spin–orbit coupling, and its ions at that structure, its Hartree–Fock orbitals and its dipole in small fields, in PySCF, 3 runs (2 to 5 atoms): 21 to 947 s each on 4 vCPUs (AMD EPYC).", "CCSD(T) in a quadruple-zeta basis, in PySCF, 9 runs (3 to 5 atoms): 93 to 497 s each on 8 vCPUs (AMD EPYC, Intel Xeon).", "search over the ions' shapes, conformers and spins, with the learned potential OrbMol-v2, 2 runs (3 to 5 atoms): 16 to 42 s each on 4 vCPUs (AMD EPYC, Intel Xeon).", "ωB97X-D3(BJ) relaxations of a cation, with its vibrations, and its single points in four functionals and with spin–orbit coupling, in PySCF, 3 runs (2 to 5 atoms): 16 to 551 s each on 4 vCPUs (AMD EPYC, Intel Xeon).", "ωB97X-D3(BJ) relaxations of an anion, with its vibrations, and its single points in four functionals and with spin–orbit coupling, in PySCF, 3 runs (2 to 5 atoms): 16 to 432 s each on 4 vCPUs (AMD EPYC, Intel Xeon).", "CCSD(T) in a quadruple-zeta basis, in PySCF, 3 runs (2 atoms): 8 s each on 4 vCPUs (AMD EPYC)."]}